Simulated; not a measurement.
{"formula": "NaAsF6", "space_group": "R-3", "property": "spin–orbit splittings at the band edges", "method": {"name": "r²SCAN with spin–orbit coupling", "program": "dft", "known_error": "In our tests on 11 semiconductors with no atom heavier than tellurium, r²SCAN's split-off energies were typically 5% under the measured ones (in Carrier and Wei, arXiv:cond-mat/0403409), while its gaps are usually too narrow, and its spin splittings have had only one test against measurement (Sakano et al., arXiv:1205.3005)."}, "notes": ["The bands, and so the gap, were made self-consistent with spin–orbit coupling, with no atom moved.", "The crystal has an inversion, which with time reversal keeps every level twofold, so no band's spins are split.", "Coordinates of k are in the reciprocal axes of the conventional cell.", "The remaining notes are on the crystal's structure and ground state.", "The gap of a halide in r²SCAN is typically 25 to 35% too narrow, by our tests."], "values": {"r²SCAN_gap_without_the_coupling_eV": 6.68, "r²SCAN_gap_with_the_coupling_eV": 6.68, "valence_top_at": "zone-boundary point k = (0, 0.5, 1)", "conduction_bottom_at": "Γ", "valence_spin_splitting_meV": 0, "valence_spin_splitting_coefficient_α_eV_Å": 0, "conduction_spin_splitting_meV": 0, "conduction_spin_splitting_coefficient_α_eV_Å": 0}, "structure": {"cell": {"a": 5.154, "c": 14.157}, "sites": [["Na", "3a", 0, 0, 0], ["As", "3b", 0, 0, 0.5], ["F", "18f", 0.0112, 0.2806, 0.571]], "relaxed_in": "r²SCAN", "starting_structure": "a calculated one from the Materials Project"}, "ground_state": {"method": "r²SCAN", "program": "dft", "energy_above_hull_meV_per_atom": 0, "magnetic_order": "none"}, "notes_on_the_results": {"notes": ["Without the coupling, the valence edge at the zone-boundary point k = (0, 0.5, 1) has three levels within 107 meV. With it, the second pair of levels there lies 85 meV lower than the first, and the third 116 meV lower. The closest fit to one threefold level has a split-off energy of 33 meV. That doesn't count as a value, since unrelated levels can fit so small an energy by chance.", "Without the coupling, the conduction edge isn't a threefold level that lies clear of the other bands, so it gets no split-off energy."]}, "run_times": {"this_property": ["r²SCAN+SOC single point with band energies (8 atoms, 98 k-points, with a search for the band edges over many further k-points): 6 s on 16 vCPUs (AMD EPYC)."]}}